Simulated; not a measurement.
{"formula": "Sc3US6", "space_group": "P2_1/m", "property": "magnetic ground state among collinear orders", "method": {"name": "r²SCAN", "program": "dft", "known_error": "On compounds of Ce, Yb and the actinides in our tests, it told rightly whether a magnet has a net moment or is an antiferromagnet in 29 of 41, and gave moments to 30 of 43 that have no magnetic order. Its competing phases and elements may have used any of our builds. Put on one zero, their energies agreed within 0.13 meV per atom in nine of ten, but about one magnetic run in fifty ended in another state."}, "notes": ["The moments are spins alone, and a site's is that within a sphere whose radius is about 0.4 of its atom's shortest bond.", "The values with spin–orbit coupling rest on a further run, with no atom moved and the spins started along c. All the others leave it out. A small change in an actinide's spin doesn't show that the coupling matters little.", "A partly filled 5f shell has several states in r²SCAN, and a calculation can end in one that is up to 0.1 eV per atom above the lowest, with another gap and another ranking of the magnetic orders.", "The moments on uranium are the spins alone, without the orbital moment, which opposes the spin and is usually as large or larger. The real moments on uranium, and their order, may be quite different, or they may vanish.", "r²SCAN puts the filled 5f levels of uranium too high and the empty ones too low, so the real gap may be much wider than r²SCAN's."], "caution": "Some of these results are doubtful; see the notes after them.", "structure": {"cell": {"a": 10.664, "b": 3.774, "c": 10.85, "beta": 109.38}, "sites": [["Sc", "2e", 0.0562, 0.25, 0.1631], ["Sc", "2e", 0.3398, 0.25, 0.9109], ["Sc", "2e", 0.8224, 0.25, 0.5009], ["U", "2e", 0.4478, 0.25, 0.3001], ["S", "2e", 0.0238, 0.25, 0.3865], ["S", "2e", 0.1092, 0.25, 0.9429], ["S", "2e", 0.3784, 0.25, 0.5354], ["S", "2e", 0.5814, 0.25, 0.9118], ["S", "2e", 0.702, 0.25, 0.2507], ["S", "2e", 0.7714, 0.25, 0.7316]], "relaxed_in": "r²SCAN", "starting_structure": "a calculated one from the Alexandria database"}, "values": {"magnetic_order": "antiferromagnetic", "kind_of_order_is_decided_in_this_method": true, "net_moment_μB_per_formula_unit": 0.0, "site_moments_μB": {"U": [2.44, -2.44]}, "with_spin_orbit": {"sizes_of_spin_moments_μB": {"U": 2.31}}, "without_it_on_the_same_k_points": {"sizes_of_spin_moments_μB": {"U": 2.44}}}, "ground_state": {"method": "r²SCAN", "program": "dft", "energy_above_hull_meV_per_atom": 18}, "notes_on_the_results": {"notes": ["By their coarse meshes of k-points, the list's energies can be several meV off.", "Spins are parallel out to 3.77 Å, and opposed in all of the U–U pairs at 4.52 Å. The spins form alternating (001) layers, 4.1 to 6.1 Å apart.", "This is the lowest state found from ten collinear starts. The list's distances and energies, per U, are from rougher runs with fewer k-points, on the structure relaxed from parallel spins. With the full k-points, and relaxed only where that promised a gain, this state lies 10.5 meV per U below parallel spins. Relaxing this order promised next to no gain, so its structure is the one to which the parallel start relaxed. The list leaves out further states, from −2.5 up. In the list, the states at 0 and +82 are metals."]}}